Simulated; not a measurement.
{"material": "amorphous Be₀.₇Hf₀.₃O₁.₃ on 4H-SiC", "family": "amorphous insulators on GaN and silicon carbide", "design": {"channel": "4H-SiC", "host": "Be", "guest": "Hf", "share": 0.3, "nitrogen": 0}, "what": "one periodic stack of amorphous Be₀.₇Hf₀.₃O₁.₃ and 4H-SiC(0001), with two interfaces", "formula": "Be35Hf15C120H24O77Si120", "method": "Quenched from the melt with the learned potential PET-MAD, and partly relaxed in r²SCAN with the channel's inner planes held. The barriers use this stack's line-up, HSE06 edges for the channel, and dielectric-dependent PBE0 edges for the vibrating glass. The channel is two mirrored halves, whose backs are capped with hydrogen and face each other across a gap.", "check_against_measurements": {"summary": "Barriers for holes were compared with 18 photoemission values from three groups, mostly of simple oxides on GaN. A change of insulator within one group's values was 0.63 eV off, against 1.03 eV for predicting no change, but among the metal oxides alone it was hardly better than predicting no change. Barriers for electrons failed the same check (1.6 eV off, no better than no change), and oxynitrides, the interface's own dipole and the other properties are unchecked.", "properties": {"barrier for holes": {"bar": "missed, with an error in a change of 0.63 eV, where 0.5 was allowed and predicting no change gives 1.03", "least_change_taken_as_resolved": "0.65 eV"}}, "failed": {"barrier for electrons": "an error in a change of 1.63 eV, against a bar of 0.50 and 1.60 for predicting no change"}}, "known_limit": "Against 12 measured cases on GaN and SiC, ten of this method's conduction edges were within about 0.8 eV, as often high as low. MgO's was about 3 eV too low, and that of an oxide of Al and Ti 1.5 eV too high. So a change in the barrier for electrons between insulators was no better than predicting none.", "caveats": ["By our own rule, a cell is partly crystallised if its cations' strongest Bragg peak is over half a perfect crystal's. Glassy ones have 0.15 to 0.4 of it, and some lie between.", "The hybrid's gaps of these glasses can miss those of real films by about 2 eV either way. Silica's is 9.9 eV against a measured 8.9 (Afanas'ev and Stesmans, 2000), and MgO's barriers on GaN are 2.3 eV for holes and 0.1 for electrons, against a measured 1.2 and 2.8 (Supardan and colleagues, 2019)."], "quench_ps": 15.0, "partly_crystallised": false, "strongest_bragg_peak_of_the_cations": 0.224, "barriers_ev": {"electrons": 1.445, "holes": 2.529}, "r2scan_gap_at_one_k_point_ev": 2.805, "largest_force_left_ev_angstrom": 0.016, "structure_from_learned_potential": {"lattice_angstrom": [[9.228, 5.328, 0.0], [-9.228, 5.328, 0.0], [0.0, 0.0, 43.609]], "sites_fractional": [["Si", 0.0007, 0.5001, 0.6283], ["Si", 0.172, 0.8304, 0.6282], ["Si", 0.0043, 0.0073, 0.6293], ["Si", 0.1728, 0.3351, 0.6284], ["Si", 0.3315, 0.6627, 0.6272], ["Si", 0.3337, 0.1652, 0.6263], ["Si", 0.4998, 0.5013, 0.6288], ["Si", 0.6676, 0.8367, 0.6296], ["Si", 0.499, 0.0013, 0.6299], ["Si", 0.6657, 0.3352, 0.6283], ["Si", 0.8307, 0.6706, 0.6301], ["Si", 0.8342, 0.1689, 0.6267], ["C", 0.166, 0.6643, 0.6128], ["C", 0.3346, 0.9993, 0.6135], ["C", 0.1681, 0.1684, 0.613], ["C", 0.3353, 0.5, 0.613], ["C", 0.4998, 0.8346, 0.6153], ["C", 0.5001, 0.3346, 0.6139], ["C", 0.6665, 0.669, 0.6145], ["C", 0.835, 0.0012, 0.6142], ["C", 0.6655, 0.1676, 0.6144], ["C", 0.834, 0.5036, 0.6152], ["C", 0.002, 0.8355, 0.6167], ["C", 0.0037, 0.3349, 0.6143], ["Si", 0.1664, 0.6662, 0.5702], ["Si", 0.3337, 0.9995, 0.5705], ["Si", 0.1665, 0.167, 0.5703], ["Si", 0.3336, 0.4998, 0.5703], ["Si", 0.5001, 0.8338, 0.5712], ["Si", 0.5, 0.3338, 0.5706], ["Si", 0.6665, 0.667, 0.5711], ["Si", 0.8337, 0.9999, 0.5708], ["Si", 0.6658, 0.1666, 0.5709], ["Si", 0.8335, 0.5011, 0.5712], ["Si", 0.0, 0.8336, 0.5716], ["Si", 0.0012, 0.3339, 0.5707], ["C", 0.1667, 0.5, 0.5564], ["C", 0.3333, 0.8333, 0.5564], ["C", 0.1667, 1.0, 0.5564], ["C", 0.3333, 0.3333, 0.5564], ["C", 0.5, 0.6667, 0.5564], ["C", 0.5, 0.1667, 0.5564], ["C", 0.6667, 0.5, 0.5564], ["C", 0.8333, 0.8333, 0.5564], ["C", 0.6667, 1.0, 0.5564], ["C", 0.8333, 0.3333, 0.5564], ["C", 0.0, 0.6667, 0.5564], ["C", 0.0, 0.1667, 0.5564], ["Si", 0.1667, 0.5, 0.5129], ["Si", 0.3333, 0.8333, 0.5129], ["Si", 0.1667, 1.0, 0.5129], ["Si", 0.3333, 0.3333, 0.5129], ["Si", 0.5, 0.6667, 0.5129], ["Si", 0.5, 0.1667, 0.5129], ["Si", 0.6667, 0.5, 0.5129], ["Si", 0.8333, 0.8333, 0.5129], ["Si", 0.6667, 1.0, 0.5129], ["Si", 0.8333, 0.3333, 0.5129], ["Si", 0.0, 0.6667, 0.5129], ["Si", 0.0, 0.1667, 0.5129], ["C", 0.1667, 0.6667, 0.4985], ["C", 0.3333, 0.0, 0.4985], ["C", 0.1667, 0.1667, 0.4985], ["C", 0.3333, 0.5, 0.4985], ["C", 0.5, 0.8333, 0.4985], ["C", 0.5, 0.3333, 0.4985], ["C", 0.6667, 0.6667, 0.4985], ["C", 0.8333, 0.0, 0.4985], ["C", 0.6667, 0.1667, 0.4985], ["C", 0.8333, 0.5, 0.4985], ["C", 0.0, 0.8333, 0.4985], ["C", 0.0, 0.3333, 0.4985], ["Si", 0.1667, 0.6667, 0.4552], ["Si", 0.3333, 0.0, 0.4552], ["Si", 0.1667, 0.1667, 0.4552], ["Si", 0.3333, 0.5, 0.4552], ["Si", 0.5, 0.8333, 0.4552], ["Si", 0.5, 0.3333, 0.4552], ["Si", 0.6667, 0.6667, 0.4552], ["Si", 0.8333, 0.0, 0.4552], ["Si", 0.6667, 0.1667, 0.4552], ["Si", 0.8333, 0.5, 0.4552], ["Si", 0.0, 0.8333, 0.4552], ["Si", 0.0, 0.3333, 0.4552], ["C", 1.0, 0.5, 0.4409], ["C", 0.1667, 0.8333, 0.4409], ["C", 0.0, 0.0, 0.4409], ["C", 0.1667, 0.3333, 0.4409], ["C", 0.3333, 0.6667, 0.4409], ["C", 0.3333, 0.1667, 0.4409], ["C", 0.5, 0.5, 0.4409], ["C", 0.6667, 0.8333, 0.4409], ["C", 0.5, 1.0, 0.4409], ["C", 0.6667, 0.3333, 0.4409], ["C", 0.8333, 0.6667, 0.4409], ["C", 0.8333, 0.1667, 0.4409], ["Si", 1.0, 0.5, 0.3975], ["Si", 0.1667, 0.8333, 0.3975], ["Si", 0.0, 0.0, 0.3975], ["Si", 0.1667, 0.3333, 0.3975], ["Si", 0.3333, 0.6667, 0.3975], ["Si", 0.3333, 0.1667, 0.3975], ["Si", 0.5, 0.5, 0.3975], ["Si", 0.6667, 0.8333, 0.3975], ["Si", 0.5, 1.0, 0.3975], ["Si", 0.6667, 0.3333, 0.3975], ["Si", 0.8333, 0.6667, 0.3975], ["Si", 0.8333, 0.1667, 0.3975], ["C", 0.1667, 0.6667, 0.383], ["C", 0.3333, 0.0, 0.383], ["C", 0.1667, 0.1667, 0.383], ["C", 0.3333, 0.5, 0.383], ["C", 0.5, 0.8333, 0.383], ["C", 0.5, 0.3333, 0.383], ["C", 0.6667, 0.6667, 0.383], ["C", 0.8333, 0.0, 0.383], ["C", 0.6667, 0.1667, 0.383], ["C", 0.8333, 0.5, 0.383], ["C", 0.0, 0.8333, 0.383], ["C", 0.0, 0.3333, 0.383], ["H", 0.1667, 0.6667, 0.3585], ["H", 0.3333, 0.0, 0.3585], ["H", 0.1667, 0.1667, 0.3585], ["H", 0.3333, 0.5, 0.3585], ["H", 0.5, 0.8333, 0.3585], ["H", 0.5, 0.3333, 0.3585], ["H", 0.6667, 0.6667, 0.3585], ["H", 0.8333, 0.0, 0.3585], ["H", 0.6667, 0.1667, 0.3585], ["H", 0.8333, 0.5, 0.3585], ["H", 0.0, 0.8333, 0.3585], ["H", 0.0, 0.3333, 0.3585], ["Si", 0.997, 0.5015, 0.0004], ["Si", 0.1664, 0.835, 0.0015], ["Si", 0.0028, 0.9989, 0.9978], ["Si", 0.1617, 0.332, 0.9986], ["Si", 0.3336, 0.6697, 0.0002], ["Si", 0.3302, 0.1685, 0.0011], ["Si", 0.4981, 0.5057, 0.0015], ["Si", 0.6629, 0.8321, 0.9979], ["Si", 0.4959, 0.9982, 0.0009], ["Si", 0.6582, 0.3332, 0.0003], ["Si", 0.8354, 0.6676, 0.999], ["Si", 0.8299, 0.1732, 0.9982], ["C", 0.165, 0.667, 0.0142], ["C", 0.3321, 0.0018, 0.0151], ["C", 0.1632, 0.1669, 0.0143], ["C", 0.3287, 0.5008, 0.0142], ["C", 0.4994, 0.8347, 0.0151], ["C", 0.4958, 0.3362, 0.0149], ["C", 0.6688, 0.6695, 0.0141], ["C", 0.8334, 0.0032, 0.0105], ["C", 0.6623, 0.1669, 0.0139], ["C", 0.8288, 0.4978, 0.0143], ["C", 0.9997, 0.8342, 0.0147], ["C", 0.9969, 0.3348, 0.0138], ["Si", 0.1663, 0.6665, 0.0578], ["Si", 0.333, 0.0002, 0.0582], ["Si", 0.1656, 0.1665, 0.0575], ["Si", 0.3323, 0.5, 0.0576], ["Si", 0.5002, 0.8335, 0.0578], ["Si", 0.4994, 0.334, 0.0581], ["Si", 0.6675, 0.6675, 0.0574], ["Si", 0.8336, 0.0007, 0.0562], ["Si", 0.6662, 0.1667, 0.0576], ["Si", 0.8323, 0.4995, 0.0576], ["Si", 0.9998, 0.8338, 0.0577], ["Si", 0.9993, 0.3333, 0.0574], ["C", 0.1667, 0.5, 0.072], ["C", 0.3333, 0.8333, 0.072], ["C", 0.1667, 1.0, 0.072], ["C", 0.3333, 0.3333, 0.072], ["C", 0.5, 0.6667, 0.072], ["C", 0.5, 0.1667, 0.072], ["C", 0.6667, 0.5, 0.072], ["C", 0.8333, 0.8333, 0.072], ["C", 0.6667, 1.0, 0.072], ["C", 0.8333, 0.3333, 0.072], ["C", 0.0, 0.6667, 0.072], ["C", 0.0, 0.1667, 0.072], ["Si", 0.1667, 0.5, 0.1155], ["Si", 0.3333, 0.8333, 0.1155], ["Si", 0.1667, 1.0, 0.1155], ["Si", 0.3333, 0.3333, 0.1155], ["Si", 0.5, 0.6667, 0.1155], ["Si", 0.5, 0.1667, 0.1155], ["Si", 0.6667, 0.5, 0.1155], ["Si", 0.8333, 0.8333, 0.1155], ["Si", 0.6667, 1.0, 0.1155], ["Si", 0.8333, 0.3333, 0.1155], ["Si", 0.0, 0.6667, 0.1155], ["Si", 0.0, 0.1667, 0.1155], ["C", 0.1667, 0.6667, 0.1299], ["C", 0.3333, 0.0, 0.1299], ["C", 0.1667, 0.1667, 0.1299], ["C", 0.3333, 0.5, 0.1299], ["C", 0.5, 0.8333, 0.1299], ["C", 0.5, 0.3333, 0.1299], ["C", 0.6667, 0.6667, 0.1299], ["C", 0.8333, 0.0, 0.1299], ["C", 0.6667, 0.1667, 0.1299], ["C", 0.8333, 0.5, 0.1299], ["C", 0.0, 0.8333, 0.1299], ["C", 0.0, 0.3333, 0.1299], ["Si", 0.1667, 0.6667, 0.1732], ["Si", 0.3333, 0.0, 0.1732], ["Si", 0.1667, 0.1667, 0.1732], ["Si", 0.3333, 0.5, 0.1732], ["Si", 0.5, 0.8333, 0.1732], ["Si", 0.5, 0.3333, 0.1732], ["Si", 0.6667, 0.6667, 0.1732], ["Si", 0.8333, 0.0, 0.1732], ["Si", 0.6667, 0.1667, 0.1732], ["Si", 0.8333, 0.5, 0.1732], ["Si", 0.0, 0.8333, 0.1732], ["Si", 0.0, 0.3333, 0.1732], ["C", 1.0, 0.5, 0.1875], ["C", 0.1667, 0.8333, 0.1875], ["C", 0.0, 0.0, 0.1875], ["C", 0.1667, 0.3333, 0.1875], ["C", 0.3333, 0.6667, 0.1875], ["C", 0.3333, 0.1667, 0.1875], ["C", 0.5, 0.5, 0.1875], ["C", 0.6667, 0.8333, 0.1875], ["C", 0.5, 1.0, 0.1875], ["C", 0.6667, 0.3333, 0.1875], ["C", 0.8333, 0.6667, 0.1875], ["C", 0.8333, 0.1667, 0.1875], ["Si", 1.0, 0.5, 0.2309], ["Si", 0.1667, 0.8333, 0.2309], ["Si", 0.0, 0.0, 0.2309], ["Si", 0.1667, 0.3333, 0.2309], ["Si", 0.3333, 0.6667, 0.2309], ["Si", 0.3333, 0.1667, 0.2309], ["Si", 0.5, 0.5, 0.2309], ["Si", 0.6667, 0.8333, 0.2309], ["Si", 0.5, 1.0, 0.2309], ["Si", 0.6667, 0.3333, 0.2309], ["Si", 0.8333, 0.6667, 0.2309], ["Si", 0.8333, 0.1667, 0.2309], ["C", 0.1667, 0.6667, 0.2454], ["C", 0.3333, 0.0, 0.2454], ["C", 0.1667, 0.1667, 0.2454], ["C", 0.3333, 0.5, 0.2454], ["C", 0.5, 0.8333, 0.2454], ["C", 0.5, 0.3333, 0.2454], ["C", 0.6667, 0.6667, 0.2454], ["C", 0.8333, 0.0, 0.2454], ["C", 0.6667, 0.1667, 0.2454], ["C", 0.8333, 0.5, 0.2454], ["C", 0.0, 0.8333, 0.2454], ["C", 0.0, 0.3333, 0.2454], ["H", 0.1667, 0.6667, 0.2699], ["H", 0.3333, 0.0, 0.2699], ["H", 0.1667, 0.1667, 0.2699], ["H", 0.3333, 0.5, 0.2699], ["H", 0.5, 0.8333, 0.2699], ["H", 0.5, 0.3333, 0.2699], ["H", 0.6667, 0.6667, 0.2699], ["H", 0.8333, 0.0, 0.2699], ["H", 0.6667, 0.1667, 0.2699], ["H", 0.8333, 0.5, 0.2699], ["H", 0.0, 0.8333, 0.2699], ["H", 0.0, 0.3333, 0.2699], ["O", 0.1848, 0.3439, 0.8529], ["O", 0.9383, 0.3134, 0.7221], ["O", 0.6599, 0.6726, 0.7161], ["O", 0.9621, 0.3028, 0.8122], ["Be", 0.1782, 0.6579, 0.6778], ["O", 0.6295, 0.3207, 0.9625], ["O", 0.816, 0.1763, 0.862], ["O", 0.5061, 0.4802, 0.8072], ["Be", 0.1916, 0.007, 0.9492], ["O", 0.4895, 0.0047, 0.6675], ["O", 0.3029, 0.8162, 0.9145], ["O", 0.1608, 0.6724, 0.8126], ["O", 0.6382, 0.811, 0.9615], ["Hf", 0.6216, 0.148, 0.9314], ["Be", 0.985, 0.6572, 0.948], ["Hf", 0.6051, 0.0122, 0.8462], ["Hf", 0.4422, 0.6352, 0.8083], ["Be", 0.6346, 0.2854, 0.7943], ["Be", 0.8736, 0.3802, 0.7488], ["Be", 0.5885, 0.105, 0.7447], ["Be", 0.0336, 0.9768, 0.7034], ["O", 0.4696, 0.2413, 0.7782], ["Be", 0.9823, 0.4593, 0.7012], ["Hf", 0.8509, 0.1174, 0.7037], ["Be", 0.6466, 0.5061, 0.8244], ["O", 0.1664, 0.548, 0.8939], ["O", 0.0728, 0.8544, 0.7095], ["O", 0.4016, 0.9675, 0.8618], ["Hf", 0.8288, 0.5111, 0.8896], ["O", 0.3087, 0.6329, 0.6645], ["Hf", 0.0307, 0.6959, 0.7388], ["Hf", 0.686, 0.4915, 0.6964], ["O", 0.5523, 0.1559, 0.8213], ["Be", 0.4359, 0.0754, 0.7929], ["O", 0.7258, 0.4432, 0.8057], ["Be", 0.9046, 0.3176, 0.8442], ["O", 0.1801, 0.8392, 0.9631], ["O", 0.1451, 0.3226, 0.962], ["O", 0.4821, 0.9884, 0.9624], ["Be", 0.2157, 0.2155, 0.8458], ["O", 0.8611, 0.8678, 0.9015], ["O", 0.8365, 0.1777, 0.6638], ["Be", 0.1616, 0.6789, 0.905], ["O", 0.1858, 0.1182, 0.7116], ["O", 0.6057, 0.7739, 0.7768], ["Be", 0.4976, 0.5454, 0.7233], ["O", 0.91, 0.4654, 0.8516], ["O", 0.1369, 0.6022, 0.7131], ["O", 0.2839, 0.996, 0.8106], ["O", 0.1932, 0.838, 0.7646], ["O", 0.0172, 0.7981, 0.8145], ["O", 0.0026, 0.6563, 0.9116], ["Hf", 0.9406, 0.585, 0.8117], ["Be", 0.2783, 0.6111, 0.7297], ["O", 0.4807, 0.8356, 0.8188], ["Be", 0.1325, 0.3531, 0.8185], ["O", 0.0327, 0.9905, 0.9609], ["O", 0.9948, 0.5187, 0.7701], ["O", 0.0372, 0.0622, 0.8439], ["Be", 0.195, 0.186, 0.6789], ["Be", 0.8974, 0.3605, 0.9447], ["O", 0.3019, 0.3402, 0.9138], ["O", 0.4915, 0.5148, 0.9639], ["O", 0.8072, 0.6763, 0.6686], ["O", 0.9901, 0.5079, 0.9619], ["Be", 0.3389, 0.5028, 0.6795], ["Hf", 0.4847, 0.3622, 0.9347], ["O", 0.4901, 0.5036, 0.6665], ["Hf", 0.8993, 0.0496, 0.8755], ["Be", 0.3302, 0.8273, 0.9494], ["O", 0.8051, 0.3421, 0.9149], ["Be", 0.4174, 0.9215, 0.8934], ["O", 0.7377, 0.5974, 0.8535], ["Be", 0.3473, 0.8455, 0.7535], ["Be", 0.5804, 0.9185, 0.7895], ["O", 0.8665, 0.931, 0.7132], ["Be", 0.8187, 0.1968, 0.7938], ["Be", 0.3996, 0.3197, 0.7975], ["O", 0.3251, 0.1635, 0.9634], ["O", 0.8535, 0.4899, 0.7181], ["Hf", 0.6645, 0.7075, 0.8839], ["O", 0.4793, 0.1463, 0.7245], ["O", 0.4877, 0.9844, 0.77], ["O", 0.678, 0.849, 0.6669], ["O", 0.721, 0.0447, 0.8042], ["O", 0.2379, 0.486, 0.7995], ["O", 0.237, 0.2291, 0.8068], ["O", 0.3691, 0.8682, 0.7164], ["Be", 0.1889, 0.8254, 0.8026], ["O", 0.8643, 0.6871, 0.7623], ["O", 0.4695, 0.6124, 0.8541], ["Be", 0.0076, 0.985, 0.9229], ["O", 0.5875, 0.0063, 0.8994], ["O", 0.026, 0.0397, 0.6667], ["O", 0.4927, 0.6497, 0.912], ["O", 0.0165, 0.5124, 0.6657], ["O", 0.7006, 0.887, 0.8603], ["O", 0.817, 0.2047, 0.9606], ["Be", 0.498, 0.682, 0.9477], ["Be", 0.745, 0.784, 0.6885], ["O", 0.4691, 0.1838, 0.9117], ["O", 0.8615, 0.6684, 0.9626], ["Hf", 0.3086, 0.4972, 0.8852], ["O", 0.3495, 0.691, 0.9625], ["O", 0.3118, 0.6815, 0.7619], ["O", 0.3182, 0.1514, 0.6638], ["O", 0.6619, 0.3495, 0.6655], ["O", 0.3164, 0.1643, 0.8607], ["O", 0.6487, 0.506, 0.9076], ["Hf", 0.298, 0.0038, 0.6986], ["Be", 0.4741, 0.2657, 0.7427], ["O", 0.1979, 0.8159, 0.6649], ["Be", 0.5147, 0.9481, 0.6985], ["Be", 0.1463, 0.2582, 0.9313], ["Be", 0.1796, 0.5855, 0.7853], ["O", 0.7367, 0.25, 0.7676], ["O", 0.3561, 0.5375, 0.7153], ["Hf", 0.7848, 0.8135, 0.7548], ["Hf", 0.0881, 0.009, 0.8046], ["Be", 0.3744, 0.0738, 0.8426], ["O", 0.1713, 0.0145, 0.9143], ["Be", 0.3048, 0.1124, 0.8947], ["O", 0.9472, 0.9872, 0.7737], ["O", 0.201, 0.3357, 0.6664], ["O", 0.6543, 0.0361, 0.7195], ["O", 0.0139, 0.1419, 0.9131], ["O", 0.5213, 0.4127, 0.7276]]}, "structure_after_r2scan": {"lattice_angstrom": [[9.228, 5.328, 0.0], [-9.228, 5.328, 0.0], [0.0, 0.0, 43.609]], "sites_fractional": [["Si", 0.0021, 0.4991, 0.6281], ["Si", 0.1735, 0.8295, 0.6283], ["Si", 0.0052, 0.0071, 0.6293], ["Si", 0.1739, 0.3335, 0.6283], ["Si", 0.3332, 0.6616, 0.6271], ["Si", 0.335, 0.1639, 0.6262], ["Si", 0.5012, 0.5003, 0.6286], ["Si", 0.6701, 0.8362, 0.6296], ["Si", 0.5005, 0.0003, 0.6298], ["Si", 0.6669, 0.3341, 0.6282], ["Si", 0.8324, 0.6693, 0.6299], ["Si", 0.8347, 0.1682, 0.6265], ["C", 0.1674, 0.6636, 0.6128], ["C", 0.3358, 0.9982, 0.6134], ["C", 0.1694, 0.1672, 0.613], ["C", 0.3363, 0.4989, 0.6129], ["C", 0.5015, 0.8335, 0.6155], ["C", 0.5011, 0.3335, 0.6139], ["C", 0.668, 0.6683, 0.6145], ["C", 0.8361, 0.001, 0.6141], ["C", 0.6663, 0.1669, 0.6142], ["C", 0.8353, 0.5026, 0.6151], ["C", 0.0036, 0.8352, 0.6169], ["C", 0.0046, 0.3339, 0.6143], ["Si", 0.1666, 0.666, 0.5702], ["Si", 0.3339, 0.9993, 0.5705], ["Si", 0.1667, 0.1668, 0.5703], ["Si", 0.3338, 0.4995, 0.5703], ["Si", 0.5004, 0.8335, 0.5713], ["Si", 0.5001, 0.3336, 0.5706], ["Si", 0.6667, 0.6669, 0.5711], ["Si", 0.8339, 0.9998, 0.5708], ["Si", 0.6657, 0.1663, 0.5708], ["Si", 0.8337, 0.5009, 0.5712], ["Si", 0.0004, 0.8336, 0.5717], ["Si", 0.0015, 0.3338, 0.5707], ["C", 0.1667, 0.5, 0.5564], ["C", 0.3333, 0.8333, 0.5564], ["C", 0.1667, 1.0, 0.5564], ["C", 0.3333, 0.3333, 0.5564], ["C", 0.5, 0.6667, 0.5564], ["C", 0.5, 0.1667, 0.5564], ["C", 0.6667, 0.5, 0.5564], ["C", 0.8333, 0.8333, 0.5564], ["C", 0.6667, 1.0, 0.5564], ["C", 0.8333, 0.3333, 0.5564], ["C", 0.0, 0.6667, 0.5564], ["C", 0.0, 0.1667, 0.5564], ["Si", 0.1667, 0.5, 0.5129], ["Si", 0.3333, 0.8333, 0.5129], ["Si", 0.1667, 1.0, 0.5129], ["Si", 0.3333, 0.3333, 0.5129], ["Si", 0.5, 0.6667, 0.5129], ["Si", 0.5, 0.1667, 0.5129], ["Si", 0.6667, 0.5, 0.5129], ["Si", 0.8333, 0.8333, 0.5129], ["Si", 0.6667, 1.0, 0.5129], ["Si", 0.8333, 0.3333, 0.5129], ["Si", 0.0, 0.6667, 0.5129], ["Si", 0.0, 0.1667, 0.5129], ["C", 0.1667, 0.6667, 0.4985], ["C", 0.3333, 0.0, 0.4985], ["C", 0.1667, 0.1667, 0.4985], ["C", 0.3333, 0.5, 0.4985], ["C", 0.5, 0.8333, 0.4985], ["C", 0.5, 0.3333, 0.4985], ["C", 0.6667, 0.6667, 0.4985], ["C", 0.8333, 0.0, 0.4985], ["C", 0.6667, 0.1667, 0.4985], ["C", 0.8333, 0.5, 0.4985], ["C", 0.0, 0.8333, 0.4985], ["C", 0.0, 0.3333, 0.4985], ["Si", 0.1667, 0.6667, 0.4552], ["Si", 0.3333, 0.0, 0.4552], ["Si", 0.1667, 0.1667, 0.4552], ["Si", 0.3333, 0.5, 0.4552], ["Si", 0.5, 0.8333, 0.4552], ["Si", 0.5, 0.3333, 0.4552], ["Si", 0.6667, 0.6667, 0.4552], ["Si", 0.8333, 0.0, 0.4552], ["Si", 0.6667, 0.1667, 0.4552], ["Si", 0.8333, 0.5, 0.4552], ["Si", 0.0, 0.8333, 0.4552], ["Si", 0.0, 0.3333, 0.4552], ["C", 1.0, 0.5, 0.4409], ["C", 0.1667, 0.8333, 0.4409], ["C", 0.0, 0.0, 0.4409], ["C", 0.1667, 0.3333, 0.4409], ["C", 0.3333, 0.6667, 0.4409], ["C", 0.3333, 0.1667, 0.4409], ["C", 0.5, 0.5, 0.4409], ["C", 0.6667, 0.8333, 0.4409], ["C", 0.5, 1.0, 0.4409], ["C", 0.6667, 0.3333, 0.4409], ["C", 0.8333, 0.6667, 0.4409], ["C", 0.8333, 0.1667, 0.4409], ["Si", 1.0, 0.5, 0.3975], ["Si", 0.1667, 0.8333, 0.3975], ["Si", 0.0, 0.0, 0.3975], ["Si", 0.1667, 0.3333, 0.3975], ["Si", 0.3333, 0.6667, 0.3975], ["Si", 0.3333, 0.1667, 0.3975], ["Si", 0.5, 0.5, 0.3975], ["Si", 0.6667, 0.8333, 0.3975], ["Si", 0.5, 1.0, 0.3975], ["Si", 0.6667, 0.3333, 0.3975], ["Si", 0.8333, 0.6667, 0.3975], ["Si", 0.8333, 0.1667, 0.3975], ["C", 0.1667, 0.6667, 0.383], ["C", 0.3333, 0.0, 0.383], ["C", 0.1667, 0.1667, 0.383], ["C", 0.3333, 0.5, 0.383], ["C", 0.5, 0.8333, 0.383], ["C", 0.5, 0.3333, 0.383], ["C", 0.6667, 0.6667, 0.383], ["C", 0.8333, 0.0, 0.383], ["C", 0.6667, 0.1667, 0.383], ["C", 0.8333, 0.5, 0.383], ["C", 0.0, 0.8333, 0.383], ["C", 0.0, 0.3333, 0.383], ["H", 0.1667, 0.6667, 0.3585], ["H", 0.3333, 0.0, 0.3585], ["H", 0.1667, 0.1667, 0.3585], ["H", 0.3333, 0.5, 0.3585], ["H", 0.5, 0.8333, 0.3585], ["H", 0.5, 0.3333, 0.3585], ["H", 0.6667, 0.6667, 0.3585], ["H", 0.8333, 0.0, 0.3585], ["H", 0.6667, 0.1667, 0.3585], ["H", 0.8333, 0.5, 0.3585], ["H", 0.0, 0.8333, 0.3585], ["H", 0.0, 0.3333, 0.3585], ["Si", 0.997, 0.4993, 0.0007], ["Si", 0.1663, 0.8332, 0.0018], ["Si", 0.0024, 0.997, 0.9981], ["Si", 0.1616, 0.3296, 0.9987], ["Si", 0.3335, 0.6676, 0.0004], ["Si", 0.3298, 0.1665, 0.0014], ["Si", 0.4977, 0.5033, 0.0016], ["Si", 0.662, 0.8295, 0.9979], ["Si", 0.4959, 0.9965, 0.0012], ["Si", 0.6585, 0.3312, 0.0005], ["Si", 0.8355, 0.6658, 0.9992], ["Si", 0.8298, 0.1708, 0.9986], ["C", 0.1648, 0.6653, 0.0143], ["C", 0.3321, 0.0003, 0.0153], ["C", 0.1631, 0.1652, 0.0145], ["C", 0.3285, 0.4988, 0.0142], ["C", 0.4993, 0.8331, 0.0152], ["C", 0.4958, 0.3344, 0.0149], ["C", 0.6686, 0.6675, 0.014], ["C", 0.8328, 0.001, 0.0105], ["C", 0.6624, 0.1652, 0.0141], ["C", 0.8289, 0.4962, 0.0144], ["C", 0.9993, 0.8326, 0.0149], ["C", 0.9973, 0.333, 0.0139], ["Si", 0.1663, 0.6662, 0.0578], ["Si", 0.333, 1.0, 0.0582], ["Si", 0.1656, 0.1662, 0.0575], ["Si", 0.332, 0.4996, 0.0576], ["Si", 0.5001, 0.8332, 0.0578], ["Si", 0.4993, 0.3337, 0.0581], ["Si", 0.6676, 0.6671, 0.0573], ["Si", 0.8334, 0.0002, 0.0563], ["Si", 0.666, 0.1663, 0.0576], ["Si", 0.8321, 0.4991, 0.0576], ["Si", 0.9998, 0.8334, 0.0577], ["Si", 0.9994, 0.333, 0.0574], ["C", 0.1667, 0.5, 0.072], ["C", 0.3333, 0.8333, 0.072], ["C", 0.1667, 1.0, 0.072], ["C", 0.3333, 0.3333, 0.072], ["C", 0.5, 0.6667, 0.072], ["C", 0.5, 0.1667, 0.072], ["C", 0.6667, 0.5, 0.072], ["C", 0.8333, 0.8333, 0.072], ["C", 0.6667, 1.0, 0.072], ["C", 0.8333, 0.3333, 0.072], ["C", 0.0, 0.6667, 0.072], ["C", 0.0, 0.1667, 0.072], ["Si", 0.1667, 0.5, 0.1155], ["Si", 0.3333, 0.8333, 0.1155], ["Si", 0.1667, 1.0, 0.1155], ["Si", 0.3333, 0.3333, 0.1155], ["Si", 0.5, 0.6667, 0.1155], ["Si", 0.5, 0.1667, 0.1155], ["Si", 0.6667, 0.5, 0.1155], ["Si", 0.8333, 0.8333, 0.1155], ["Si", 0.6667, 1.0, 0.1155], ["Si", 0.8333, 0.3333, 0.1155], ["Si", 0.0, 0.6667, 0.1155], ["Si", 0.0, 0.1667, 0.1155], ["C", 0.1667, 0.6667, 0.1299], ["C", 0.3333, 0.0, 0.1299], ["C", 0.1667, 0.1667, 0.1299], ["C", 0.3333, 0.5, 0.1299], ["C", 0.5, 0.8333, 0.1299], ["C", 0.5, 0.3333, 0.1299], ["C", 0.6667, 0.6667, 0.1299], ["C", 0.8333, 0.0, 0.1299], ["C", 0.6667, 0.1667, 0.1299], ["C", 0.8333, 0.5, 0.1299], ["C", 0.0, 0.8333, 0.1299], ["C", 0.0, 0.3333, 0.1299], ["Si", 0.1667, 0.6667, 0.1732], ["Si", 0.3333, 0.0, 0.1732], ["Si", 0.1667, 0.1667, 0.1732], ["Si", 0.3333, 0.5, 0.1732], ["Si", 0.5, 0.8333, 0.1732], ["Si", 0.5, 0.3333, 0.1732], ["Si", 0.6667, 0.6667, 0.1732], ["Si", 0.8333, 0.0, 0.1732], ["Si", 0.6667, 0.1667, 0.1732], ["Si", 0.8333, 0.5, 0.1732], ["Si", 0.0, 0.8333, 0.1732], ["Si", 0.0, 0.3333, 0.1732], ["C", 1.0, 0.5, 0.1875], ["C", 0.1667, 0.8333, 0.1875], ["C", 0.0, 0.0, 0.1875], ["C", 0.1667, 0.3333, 0.1875], ["C", 0.3333, 0.6667, 0.1875], ["C", 0.3333, 0.1667, 0.1875], ["C", 0.5, 0.5, 0.1875], ["C", 0.6667, 0.8333, 0.1875], ["C", 0.5, 1.0, 0.1875], ["C", 0.6667, 0.3333, 0.1875], ["C", 0.8333, 0.6667, 0.1875], ["C", 0.8333, 0.1667, 0.1875], ["Si", 1.0, 0.5, 0.2309], ["Si", 0.1667, 0.8333, 0.2309], ["Si", 0.0, 0.0, 0.2309], ["Si", 0.1667, 0.3333, 0.2309], ["Si", 0.3333, 0.6667, 0.2309], ["Si", 0.3333, 0.1667, 0.2309], ["Si", 0.5, 0.5, 0.2309], ["Si", 0.6667, 0.8333, 0.2309], ["Si", 0.5, 1.0, 0.2309], ["Si", 0.6667, 0.3333, 0.2309], ["Si", 0.8333, 0.6667, 0.2309], ["Si", 0.8333, 0.1667, 0.2309], ["C", 0.1667, 0.6667, 0.2454], ["C", 0.3333, 0.0, 0.2454], ["C", 0.1667, 0.1667, 0.2454], ["C", 0.3333, 0.5, 0.2454], ["C", 0.5, 0.8333, 0.2454], ["C", 0.5, 0.3333, 0.2454], ["C", 0.6667, 0.6667, 0.2454], ["C", 0.8333, 0.0, 0.2454], ["C", 0.6667, 0.1667, 0.2454], ["C", 0.8333, 0.5, 0.2454], ["C", 0.0, 0.8333, 0.2454], ["C", 0.0, 0.3333, 0.2454], ["H", 0.1667, 0.6667, 0.2699], ["H", 0.3333, 0.0, 0.2699], ["H", 0.1667, 0.1667, 0.2699], ["H", 0.3333, 0.5, 0.2699], ["H", 0.5, 0.8333, 0.2699], ["H", 0.5, 0.3333, 0.2699], ["H", 0.6667, 0.6667, 0.2699], ["H", 0.8333, 0.0, 0.2699], ["H", 0.6667, 0.1667, 0.2699], ["H", 0.8333, 0.5, 0.2699], ["H", 0.0, 0.8333, 0.2699], ["H", 0.0, 0.3333, 0.2699], ["O", 0.1848, 0.332, 0.8523], ["O", 0.9461, 0.3051, 0.7209], ["O", 0.663, 0.6666, 0.7155], ["O", 0.9623, 0.308, 0.8136], ["Be", 0.1817, 0.6546, 0.6774], ["O", 0.6291, 0.3166, 0.9627], ["O", 0.8212, 0.1677, 0.863], ["O", 0.5132, 0.4734, 0.8072], ["Be", 0.1922, 0.0015, 0.9499], ["O", 0.4916, 0.003, 0.6676], ["O", 0.3059, 0.8122, 0.9148], ["O", 0.1747, 0.6598, 0.8125], ["O", 0.6368, 0.8068, 0.9616], ["Hf", 0.6232, 0.1426, 0.9316], ["Be", 0.986, 0.6526, 0.9484], ["Hf", 0.6116, 0.0053, 0.8458], ["Hf", 0.4447, 0.6265, 0.8073], ["Be", 0.6458, 0.2817, 0.7939], ["Be", 0.8834, 0.3721, 0.7479], ["Be", 0.5977, 0.0967, 0.7443], ["Be", 0.0402, 0.9714, 0.7044], ["O", 0.4819, 0.2358, 0.7782], ["Be", 0.988, 0.453, 0.7006], ["Hf", 0.8596, 0.11, 0.7017], ["Be", 0.6572, 0.5039, 0.8238], ["O", 0.1721, 0.5455, 0.893], ["O", 0.0815, 0.8509, 0.7101], ["O", 0.4068, 0.9556, 0.8616], ["Hf", 0.8303, 0.5096, 0.8905], ["O", 0.3108, 0.6297, 0.6644], ["Hf", 0.0385, 0.6898, 0.7388], ["Hf", 0.6953, 0.4886, 0.6965], ["O", 0.5715, 0.1521, 0.8203], ["Be", 0.4496, 0.0682, 0.7935], ["O", 0.7373, 0.4399, 0.8056], ["Be", 0.9049, 0.3116, 0.8465], ["O", 0.1822, 0.8376, 0.9634], ["O", 0.1452, 0.3174, 0.962], ["O", 0.483, 0.986, 0.9627], ["Be", 0.2176, 0.2033, 0.8447], ["O", 0.8632, 0.859, 0.9018], ["O", 0.8343, 0.1767, 0.6636], ["Be", 0.1654, 0.6744, 0.9052], ["O", 0.191, 0.1136, 0.7115], ["O", 0.6145, 0.7672, 0.7771], ["Be", 0.5019, 0.5371, 0.722], ["O", 0.9126, 0.4592, 0.8538], ["O", 0.1435, 0.597, 0.7129], ["O", 0.2952, 0.9834, 0.8109], ["O", 0.2023, 0.8269, 0.765], ["O", 0.0268, 0.7821, 0.8142], ["O", 0.007, 0.6518, 0.9121], ["Hf", 0.9543, 0.5692, 0.8125], ["Be", 0.2854, 0.6058, 0.7289], ["O", 0.4908, 0.8288, 0.8185], ["Be", 0.1304, 0.3538, 0.8196], ["O", 0.0331, 0.9872, 0.9613], ["O", 0.0064, 0.5104, 0.7694], ["O", 0.04, 0.0489, 0.843], ["Be", 0.1972, 0.182, 0.6789], ["Be", 0.897, 0.357, 0.9452], ["O", 0.3023, 0.3326, 0.9137], ["O", 0.4901, 0.5095, 0.9639], ["O", 0.8107, 0.6729, 0.6685], ["O", 0.9908, 0.5046, 0.9621], ["Be", 0.3418, 0.4987, 0.679], ["Hf", 0.4858, 0.3573, 0.9353], ["O", 0.4919, 0.5016, 0.6662], ["Hf", 0.9053, 0.0401, 0.8752], ["Be", 0.3319, 0.8255, 0.9497], ["O", 0.8056, 0.3399, 0.9154], ["Be", 0.4231, 0.913, 0.8936], ["O", 0.7381, 0.591, 0.8539], ["Be", 0.3575, 0.8387, 0.7534], ["Be", 0.5927, 0.9103, 0.7894], ["O", 0.8726, 0.923, 0.7133], ["Be", 0.8241, 0.1925, 0.7939], ["Be", 0.4096, 0.3113, 0.7975], ["O", 0.325, 0.1601, 0.9636], ["O", 0.8614, 0.4823, 0.7178], ["Hf", 0.664, 0.7003, 0.8839], ["O", 0.488, 0.1399, 0.7247], ["O", 0.4987, 0.9768, 0.7699], ["O", 0.6851, 0.8494, 0.6671], ["O", 0.7343, 0.0379, 0.8039], ["O", 0.2401, 0.4697, 0.7981], ["O", 0.2499, 0.2124, 0.8071], ["O", 0.3768, 0.8627, 0.7162], ["Be", 0.1985, 0.8123, 0.8026], ["O", 0.8668, 0.6768, 0.7602], ["O", 0.4697, 0.6044, 0.8536], ["Be", 0.0078, 0.978, 0.9236], ["O", 0.5911, 0.0004, 0.9], ["O", 0.0251, 0.0414, 0.6671], ["O", 0.4909, 0.643, 0.9119], ["O", 0.0195, 0.5116, 0.6656], ["O", 0.7051, 0.8803, 0.8604], ["O", 0.8173, 0.2019, 0.961], ["Be", 0.4963, 0.6787, 0.9477], ["Be", 0.7488, 0.7782, 0.6881], ["O", 0.4696, 0.178, 0.912], ["O", 0.8631, 0.6657, 0.9627], ["Hf", 0.3101, 0.4893, 0.8847], ["O", 0.349, 0.6879, 0.9627], ["O", 0.3225, 0.673, 0.7616], ["O", 0.3186, 0.1471, 0.6637], ["O", 0.6647, 0.3467, 0.6655], ["O", 0.3125, 0.1468, 0.8613], ["O", 0.6492, 0.5022, 0.9082], ["Hf", 0.3063, 0.0009, 0.698], ["Be", 0.4852, 0.2607, 0.7427], ["O", 0.2017, 0.8138, 0.6649], ["Be", 0.5223, 0.9447, 0.6981], ["Be", 0.148, 0.2511, 0.9316], ["Be", 0.186, 0.5732, 0.7838], ["O", 0.7472, 0.2448, 0.7671], ["O", 0.3601, 0.5298, 0.7147], ["Hf", 0.7909, 0.8056, 0.7542], ["Hf", 0.0971, 0.9954, 0.8045], ["Be", 0.3623, 0.0508, 0.844], ["O", 0.1716, 0.0075, 0.915], ["Be", 0.3059, 0.1059, 0.8958], ["O", 0.9578, 0.9736, 0.7735], ["O", 0.2033, 0.3326, 0.6663], ["O", 0.6639, 0.0301, 0.7188], ["O", 0.0158, 0.1345, 0.9131], ["O", 0.5284, 0.4065, 0.7273]]}, "definitions": "The barrier for holes is the channel's valence edge less the insulator's, and that for electrons is the insulator's conduction edge less the channel's. By our own rule, the glass's valence edge passes over one filled level for every 20 anions, which in oxides usually puts it 0.2 to 0.7 eV under the highest, and with nitrogen can put it further. Its conduction edge passes over up to as many empty levels that are spread over fewer than ten atoms.", "run_times": ["r²SCAN and HSE06 on the channel's crystal (8 atoms): 8 s on 16 vCPUs (Intel Xeon).", "melt, quench and vibrations of the glass with PET-MAD, 6 runs (124 atoms): 1,548 to 3,564 s each on 4 vCPUs (AMD EPYC, Intel Xeon).", "r²SCAN relaxation of the glass in the DFT code, 6 runs (124 atoms): 141 to 421 s each on 16 vCPUs (AMD EPYC, Intel Xeon).", "levels of the glass in the DFT code, once with HSE06 and twice with dielectric-dependent PBE0, 6 runs (124 atoms): 295 to 444 s each on 16 vCPUs (AMD EPYC).", "melt and quench of the insulator on the channel with PET-MAD, 10 runs (295 atoms): 850 to 1,586 s each on 16 vCPUs (AMD EPYC, Intel Xeon).", "r²SCAN relaxation of the stack in the DFT code, 10 runs (391 atoms): 220 to 431 s each on 16 vCPUs (AMD EPYC, Intel Xeon)."]}